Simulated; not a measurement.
{"title": "Electromigration barriers: the Ta adatom on TaSi2(10-11)", "crystal": {"formula": "TaSi2", "structure": "C40", "space group": "P6_222 (180)", "r²SCAN conventional cell's edges in Å, and its angles": [4.777, 4.777, 6.557, 90.0, 90.0, 120.0]}, "face": "A bare cut whose top atoms have shifted to the lowest form that was found within its own cell, 0.23 J/m² under the relaxed ideal cut in r²SCAN. The learned potentials PET-MAD and PET-OMat proposed such forms, and DFT relaxed their lowest few. There was no search for a wider reconstruction or for segregation. It has Si outermost. The face was chosen before that search, among relaxed ideal cuts. Of this plane's 6 cuts this was the lowest in r²SCAN, at the exact composition. Of the 5 densest lattice planes that were compared, this had the lowest r²SCAN surface energy, as the mean of a cut's two sides. Those cuts are all between whole layers. A face with only part of its top layer wasn't among them, and can be lower.", "method": "Plane-wave PAW DFT, in a periodic slab of 120 atoms, 8.9 Å thick, with its lowest layers held, about 15 Å of vacuum and a dipole correction, at the perfect crystal's lattice at 0 K, with no spin–orbit coupling or zero-point energy. The learned potential PET-MAD proposed the starting structures, and gives none of the values. Structures and vibrations are r²SCAN's, without spin, with 0.25 eV of Gaussian smearing and k-points about 0.22 Å⁻¹ apart. Energies are single points on an interpolated mesh that is twice as fine, extrapolated from 0.15 eV of smearing to none, each with a search for lower electronic and magnetic states at 0.41 Å⁻¹. PBEsol and RPBE take those structures, scaled to their own volumes of the crystal. The smooth cutoff's middle is 360 eV in r²SCAN and 360 eV in the others. In our usual cell, of 72 sites, the defect came too near its own image, so the whole search was repeated in this wider one. The runs below include every cell's, and our tests of size began from the usual cells. The chemical potentials come from a bulk cell of 162 sites. The vibrations of form 2, form 3, form 4, form 5, form 6, the saddle of hop 13, the saddle of hop 15 and the saddle of hop 16 were run separately, in 91 minutes on an H100, and aren't among its listed runs.", "lab_check": "This method missed its lab check. The main method differed from 11 measured barriers of a metal's own adatom, on faces of Al, Cu, Ir, Rh and W, by 22% on average (9 too high), and gave no value for 1 more. Our limit for passing is 20%. Vacancies, formation energies and compounds' faces are unchecked.", "our_tests": "In r²SCAN, on pure metals, larger slabs moved 47 defects' easiest barriers on average by 5% of their mean size (0.29 eV at most, and 8 by over 10%), their formation energies by 10% (0.22 eV, and 22), and 39 activation energies by 4% (0.28 eV, and 7). Denser k-points moved barriers and activation energies by under 1% on average, and δD's prefactor by up to twofold. Compounds' faces weren't tested so. A search can miss a lower form or route. ", "about": "As this defect travels it carries 1 Ta atom with it. A migration barrier is the highest saddle of the lowest route found on which the defect advances without end, over the lowest form that has the same atoms, which needn't lie on that route. How much it carries depends on its number too, so the activation energy adds its formation energy, with atoms taken from or given to the bulk. That is an effective energy at 300 °C, with the chemical potentials that the bulk's single defects set at the exact composition. δD is its number per area in equilibrium, with its vibrations' entropy, times its diffusion coefficient and an atom's volume, on a terrace with no steps or thermal expansion. Neither δD nor the activation energy is given where it forms for under 0.15 eV in this slab, since a face with so cheap a defect wouldn't stay in this form. Rates are from classical harmonic transition-state theory, with the forms in equilibrium with each other, and are poor for barriers under about 0.15 eV. All methods use r²SCAN's vibrations of all the free atoms, in which any mode under 1.0 THz counts as that, but for a saddle's unstable one. Diffusion is that of a walk on the listed hops. A hop with no prefactor of its own takes that of r²SCAN's limiting one, and a form with no vibrations of its own takes the entropy of r²SCAN's lowest. The walk's count of parallel paths can be threefold off. The temperatures stand for a working chip, an accelerated test and the hottest step in making its wiring, at zero pressure. The current's force isn't calculated here. Lengths are in Å, volumes in Å³, charges in e and moments in μB. Directions have three indices. Bader charges are rough, and are left out where the program found their basins unstable. In r²SCAN the Ta adatom on (10-11) rests at 0 K as Ta on Si's site and Si adatom, which is 0.07 eV lower, and its barrier counts from there.", "search": {"about": "The potential tried the extra atom's hops, alone and in exchange with a neighbour. The defect could have at most two further misplaced atoms or empty sites, within about 5 Å, and no deeper than 1.6 Å. It sought no saddle over 7 eV. r²SCAN screened the likely hops by single points, and refined the lowest routes by climbing-image elastic bands.", "on the potential": {"forms": 39, "elastic bands": 783}, "in r²SCAN": {"single points": 61, "relaxations": 21, "elastic bands": 25}}, "supercell": [[11.9415, -7.7528, 0.0], [11.9415, 7.7528, 0.0], [0.0, 0.0, 24.0]], "top layers of the clean face, in r²SCAN": {"Si": {"mean Bader charge": -0.23}}, "forms, with energies over each method's lowest": [{"form": 1, "energy, eV": {"r²SCAN": 0.0, "PBEsol": 0.0, "RPBE": 0.02}, "in r²SCAN": {"parts": [{"part": "Ta on Si's site", "site's depth under the top": 0.7, "neighbours": {"Si": "1 at 2.62, 1 at 2.68, 1 at 2.71, 2 at 2.83, 1 at 2.85", "Ta": "1 at 2.74, 1 at 2.94"}, "Bader charge": 0.88}, {"part": "Si adatom", "height over the top": -0.12, "straight beneath": "no atom", "neighbours": {"Si": "1 at 2.46, 1 at 2.56, 1 at 2.88, 1 at 2.97", "Ta": "1 at 2.56, 1 at 2.89"}, "Bader charge": -0.23}], "the parts' distances from each other, from an antisite's lattice site": [4.81], "structure": {"elements, in order": "Si35Ta20Si50Ta16", "positions": [[15.5831, -0.2159, 6.5289], [16.7181, -3.1134, 7.0254], [17.8531, -0.9152, 7.6373], [3.5233, 1.6326, 7.6951], [14.3298, -3.922, 8.3071], [13.1948, -6.8195, 8.8035], [17.9714, -2.4232, 10.0275], [20.3598, -0.2159, 6.5289], [9.5532, 4.6394, 7.0254], [10.6882, 6.8376, 7.6373], [8.2999, 1.6326, 7.6951], [7.1649, 3.8308, 8.3071], [6.0299, 0.9333, 8.8035], [10.8065, 5.3296, 10.0275], [1.2533, -0.2159, 6.5289], [14.3298, 4.6394, 7.0254], [3.5233, -0.9152, 7.6373], [13.0765, 1.6326, 7.6951], [11.9415, 3.8308, 8.3071], [10.8065, 0.9333, 8.8035], [15.5831, 5.3296, 10.0275], [6.0299, -0.2159, 6.5289], [7.1649, -3.1134, 7.0254], [8.2999, -0.9152, 7.6373], [17.8531, 1.6326, 7.6951], [16.7181, 3.8308, 8.3071], [15.5831, 0.9333, 8.8035], [8.4182, -2.4232, 10.0275], [10.8065, -0.2159, 6.5289], [11.9415, -3.1134, 7.0254], [13.0765, -0.9152, 7.6373], [10.6882, -6.1202, 7.6951], [9.5532, -3.922, 8.3071], [20.3598, 0.9333, 8.8035], [13.1948, -2.4232, 10.0275], [13.1357, -5.3662, 6.5], [15.524, -1.6692, 8.8324], [16.7181, -4.6213, 9.4155], [3.5825, 0.1793, 9.9986], [5.9708, 2.3866, 6.5], [20.3007, -1.6692, 8.8324], [9.5532, 3.1315, 9.4155], [8.3591, 0.1793, 9.9986], [10.7474, 2.3866, 6.5], [13.1357, 6.0836, 8.8324], [14.3298, 3.1315, 9.4155], [13.1357, 0.1793, 9.9986], [15.524, 2.3866, 6.5], [5.9708, -1.6692, 8.8324], [7.1649, -4.6213, 9.4155], [17.9123, 0.1793, 9.9986], [8.3591, -5.3662, 6.5], [10.7474, -1.6692, 8.8324], [11.9415, -4.6213, 9.4155], [22.689, 0.1793, 9.9986], [14.332, -5.3135, 10.5057], [15.4892, -3.1117, 11.1476], [15.4607, -0.5841, 11.2166], [4.7596, 1.6011, 11.8456], [17.929, -1.2827, 12.4304], [15.557, -4.5793, 13.4469], [4.8158, 0.1952, 14.0487], [17.9232, -2.6629, 14.6667], [17.8918, 1.777, 15.4657], [7.1677, 2.4407, 10.4981], [8.3042, 4.6307, 11.1513], [20.2386, -0.5951, 11.2221], [9.5265, 1.6248, 11.8469], [10.8188, 6.4809, 12.366], [8.408, 3.1992, 13.4554], [9.5326, 0.2107, 14.0587], [5.9042, 2.5901, 14.7467], [10.9627, 5.0795, 14.708], [9.575, -8.3641, 15.3094], [11.9302, 2.4462, 10.5071], [13.0981, 4.6284, 11.144], [1.1347, -0.5952, 11.1919], [14.2979, 1.6232, 11.8385], [3.6452, -1.2881, 12.399], [13.2124, 3.2014, 13.4628], [14.3318, 0.2461, 14.0801], [10.6121, 2.6533, 14.7841], [15.573, 5.1307, 14.6599], [3.5667, 1.7345, 15.392], [16.7166, 2.4348, 10.4978], [5.9285, -3.129, 11.1437], [5.9186, -0.5966, 11.2183], [19.0792, 1.6322, 11.8289], [8.3904, -1.2683, 12.4088], [17.9758, 3.1831, 13.478], [19.0903, 0.2598, 14.0295], [15.4612, 2.6167, 14.736], [8.3765, -2.577, 14.6661], [8.3082, 1.7748, 15.4632], [9.5527, -5.3122, 10.4949], [10.7039, -3.1149, 11.1491], [10.6898, -0.5805, 11.2274], [11.9495, -6.1199, 11.7967], [13.1583, -1.233, 12.397], [10.8361, -4.6142, 13.4103], [12.0418, -7.4209, 13.9575], [8.2719, -5.1632, 14.7306], [13.1133, -2.3482, 14.6373], [13.1219, 1.8112, 15.4522], [10.5996, -6.1342, 15.4501], [13.1681, -3.8646, 12.323], [2.3842, 0.9502, 12.8904], [15.5244, -2.0226, 13.4934], [5.9856, 3.8374, 12.305], [7.1372, 0.9974, 12.9255], [20.3212, -1.9913, 13.5082], [10.7781, 3.8674, 12.3341], [11.891, 1.0116, 12.9595], [13.1902, 5.7552, 13.455], [15.5555, 3.8455, 12.3], [16.6826, 0.9795, 12.9236], [6.0033, -2.0356, 13.4669], [8.4056, -3.911, 12.3293], [21.4875, 0.9623, 12.8874], [10.7596, -2.0299, 13.4944], [13.1158, -4.9572, 14.8337]]}}}, {"form": 2, "energy, eV": {"r²SCAN": 0.0, "PBEsol": 0.04, "RPBE": 0.02}, "in r²SCAN": {"parts": [{"part": "Ta on Si's site", "site's depth under the top": 0.7}, {"part": "Si adatom", "height over the top": -0.21, "straight beneath": "no atom", "neighbours": {"Si": "1 at 2.36, 1 at 2.50, 1 at 2.70, 1 at 2.91", "Ta": "1 at 2.57, 1 at 2.74"}}], "the parts' distances from each other, from an antisite's lattice site": [4.89], "its vibrations' entropy over form 1's, in k": -0.5, "its share of these defects at 300 °C": 0.23}}, {"form": 3, "energy, eV": {"r²SCAN": 0.02, "PBEsol": 0.06, "RPBE": 0.0}, "in r²SCAN": {"parts": [{"part": "Ta on Si's site", "site's depth under the top": 0.7}, {"part": "Si adatom", "height over the top": 0.3, "straight beneath": "no atom", "neighbours": {"Si": "1 at 2.43, 1 at 2.62, 1 at 2.72", "Ta": "1 at 2.64, 1 at 2.68"}}], "the parts' distances from each other, from an antisite's lattice site": [2.76], "its vibrations' entropy over form 1's, in k": -0.8, "its share of these defects at 300 °C": 0.11}}, {"form": 4, "energy, eV": {"r²SCAN": 0.07, "PBEsol": 0.21, "RPBE": 0.17}, "in r²SCAN": {"parts": [{"part": "Ta adatom", "height over the top": -0.61, "straight beneath": "Si, 2.5 down", "neighbours": {"Si": "1 at 2.51, 1 at 2.55, 1 at 2.67, 1 at 2.70, 1 at 2.72", "Ta": "1 at 2.80, 1 at 2.91, 1 at 3.19"}}], "dumbbell": "Ta and Si share Si's site, 2.67 Å apart. Ta and Si share Si's site, 2.70 Å apart.", "other atoms far off any site, with that distance": [["Si", 1.76], ["Si", 1.63], ["Si", 0.62]], "its vibrations' entropy over form 1's, in k": -2.0, "its share of these defects at 300 °C": 0.01}}, {"form": 5, "energy, eV": {"r²SCAN": 0.09, "PBEsol": 0.03, "RPBE": 0.04}, "in r²SCAN": {"parts": [{"part": "Ta on Si's site", "site's depth under the top": 1.4}, {"part": "Si adatom", "height over the top": -0.12, "straight beneath": "no atom", "neighbours": {"Si": "1 at 2.44, 1 at 2.78, 1 at 3.01, 1 at 3.09", "Ta": "1 at 2.57, 1 at 2.67, 1 at 2.76"}}], "the parts' distances from each other, from an antisite's lattice site": [2.62], "its vibrations' entropy over form 1's, in k": 1.0, "its share of these defects at 300 °C": 0.19}}, {"form": 6, "energy, eV": {"r²SCAN": 0.15, "PBEsol": 0.2, "RPBE": 0.11}, "in r²SCAN": {"parts": [{"part": "Ta adatom", "height over the top": 0.07, "straight beneath": "no atom", "neighbours": {"Si": "1 at 2.42, 1 at 2.46, 1 at 2.49, 1 at 2.53", "Ta": "1 at 2.76"}}], "its vibrations' entropy over form 1's, in k": -2.7}}, {"form": 7, "energy, eV": {"r²SCAN": 0.17, "PBEsol": 0.33, "RPBE": 0.19}, "in r²SCAN": {"parts": [{"part": "Ta on Si's site", "site's depth under the top": 0.7}, {"part": "Si adatom", "height over the top": -0.35, "straight beneath": "Si, 8.0 down", "neighbours": {"Si": "1 at 2.37, 1 at 2.45, 1 at 2.77", "Ta": "2 at 2.51, 1 at 2.94"}}], "dumbbell": "Si and Si share Si's site, 2.45 Å apart.", "the parts' distances from each other, from an antisite's lattice site": [2.08], "other atoms far off any site, with that distance": [["Si", 1.36], ["Ta", 0.66]]}}, {"form": 8, "energy, eV": {"r²SCAN": 0.22, "PBEsol": 0.26, "RPBE": 0.16}, "in r²SCAN": {"parts": [{"part": "Ta on Si's site", "site's depth under the top": 0.7}, {"part": "Si adatom", "height over the top": 0.38, "straight beneath": "no atom", "neighbours": {"Si": "1 at 2.43, 2 at 2.67, 1 at 3.18", "Ta": "1 at 2.73, 1 at 2.77"}}], "the parts' distances from each other, from an antisite's lattice site": [2.77]}}, {"form": 9, "energy, eV": {"r²SCAN": 0.29, "PBEsol": 0.49, "RPBE": 0.29}, "in r²SCAN": {"parts": [{"part": "Ta on Si's site", "site's depth under the top": 0.7}, {"part": "Si adatom", "height over the top": 0.46, "straight beneath": "no atom", "neighbours": {"Si": "1 at 2.40, 1 at 2.52", "Ta": "1 at 2.59"}}], "the parts' distances from each other, from an antisite's lattice site": [5.0]}}, {"form": 10, "energy, eV": {"r²SCAN": 0.56, "PBEsol": 0.53, "RPBE": 0.48}, "in r²SCAN": {"parts": [{"part": "Ta adatom", "height over the top": -0.44, "straight beneath": "no atom", "neighbours": {"Si": "1 at 2.42, 1 at 2.46, 1 at 2.58, 1 at 2.72", "Ta": "1 at 2.77, 1 at 2.80"}}]}}, {"form": 11, "energy, eV": {"r²SCAN": 0.65, "PBEsol": 0.76, "RPBE": 0.61}, "in r²SCAN": {"parts": [{"part": "Ta adatom", "height over the top": -0.05, "straight beneath": "Si, 7.1 down", "neighbours": {"Si": "1 at 2.42, 1 at 2.44, 1 at 2.46, 1 at 2.48", "Ta": "1 at 2.84"}}]}}, {"form": 12, "energy, eV": {"r²SCAN": 0.71, "PBEsol": 0.61, "RPBE": 0.6}, "in r²SCAN": {"parts": [{"part": "Ta adatom", "height over the top": -0.24, "straight beneath": "no atom", "neighbours": {"Si": "1 at 2.56, 1 at 2.66, 1 at 2.72, 1 at 2.76, 1 at 3.09, 1 at 3.23", "Ta": "1 at 2.63, 1 at 2.78"}}]}}, {"form": 13, "energy, eV": {"r²SCAN": 0.78, "PBEsol": 0.97, "RPBE": 0.8}, "in r²SCAN": {"parts": [{"part": "Ta adatom", "height over the top": -0.16, "straight beneath": "Si, 7.0 down", "neighbours": {"Si": "1 at 2.44, 1 at 2.48, 1 at 2.49, 1 at 2.53", "Ta": "1 at 2.87, 1 at 3.06"}}], "dumbbell": "Ta and Si share Si's site, 2.48 Å apart.", "other atoms far off any site, with that distance": [["Si", 1.59], ["Si", 0.64]]}}, {"form": 14, "energy, eV": {"r²SCAN": 0.78, "PBEsol": 0.71, "RPBE": 0.68}, "in r²SCAN": {"parts": [{"part": "Ta on Si's site", "site's depth under the top": 0.8}, {"part": "Si adatom", "height over the top": -0.16, "straight beneath": "no atom", "neighbours": {"Si": "1 at 2.34, 1 at 2.47", "Ta": "1 at 2.56, 1 at 2.74, 1 at 2.77"}}], "the parts' distances from each other, from an antisite's lattice site": [2.49]}}, {"form": 15, "energy, eV": {"r²SCAN": 0.86, "PBEsol": 0.88, "RPBE": 0.79}, "in r²SCAN": {"parts": [{"part": "Si vacancy", "site's depth under the top": 0.8}, {"part": "Si adatom", "height over the top": -0.35, "straight beneath": "no atom", "neighbours": {"Si": "1 at 2.40, 1 at 2.44, 1 at 2.82", "Ta": "1 at 2.74, 1 at 2.76, 1 at 2.80"}}, {"part": "Ta adatom", "height over the top": -0.27, "straight beneath": "Si, 8.1 down", "neighbours": {"Si": "1 at 2.43, 1 at 2.53, 1 at 2.70, 1 at 2.74", "Ta": "1 at 2.68, 1 at 2.92"}}], "dumbbell": "Si and Ta share Si's site, 2.74 Å apart. Ta and Si share Si's site, 2.74 Å apart.", "the parts' distances from each other": [2.0, 1.4, 2.74]}}, {"form": 16, "energy, eV": {"r²SCAN": 0.97, "PBEsol": 0.97, "RPBE": 0.89}, "in r²SCAN": {"parts": [{"part": "Ta adatom", "height over the top": 0.09, "straight beneath": "no atom", "neighbours": {"Si": "1 at 2.41, 1 at 2.50, 1 at 2.58, 1 at 2.86", "Ta": "1 at 2.77, 1 at 3.11"}}]}}, {"form": 17, "energy, eV": {"r²SCAN": 1.03, "PBEsol": 1.36, "RPBE": 0.97}, "in r²SCAN": {"parts": [{"part": "Si vacancy", "site's depth under the top": 0.7}, {"part": "Si adatom", "height over the top": 0.48, "straight beneath": "no atom", "neighbours": {"Si": "1 at 2.38, 1 at 2.51", "Ta": "1 at 2.55, 1 at 2.66"}}, {"part": "Ta adatom", "height over the top": 0.17, "straight beneath": "no atom", "neighbours": {"Si": "1 at 2.42, 2 at 2.54, 1 at 2.60", "Ta": "1 at 2.70"}}], "the parts' distances from each other": [4.93, 2.43, 2.55]}}, {"form": 18, "energy, eV": {"r²SCAN": 1.31, "PBEsol": 1.16, "RPBE": 1.11}, "in r²SCAN": {"parts": [{"part": "Ta on Si's site", "site's depth under the top": 0.8}, {"part": "Si adatom", "height over the top": 0.28, "straight beneath": "Si, 4.6 down", "neighbours": {"Si": "1 at 2.59, 2 at 2.61, 1 at 3.17", "Ta": "1 at 2.65, 1 at 2.73"}}], "the parts' distances from each other, from an antisite's lattice site": [2.72]}}, {"form": 19, "energy, eV": {"r²SCAN": 1.42, "PBEsol": 1.46, "RPBE": 1.27}, "in r²SCAN": {"parts": [{"part": "Ta on Si's site", "site's depth under the top": 0.8}, {"part": "Si adatom", "height over the top": 0.4, "straight beneath": "no atom", "neighbours": {"Si": "1 at 2.46, 1 at 2.55", "Ta": "1 at 2.53"}}], "the parts' distances from each other, from an antisite's lattice site": [3.39]}}], "hops, with energies likewise": [{"hop": 1, "from form": 3, "to form": 7, "moves": ["Si goes 1.76 Å, from Si's site to off the sites"], "saddle, eV": {"r²SCAN": 0.42, "PBEsol": 0.5, "RPBE": 0.39}}, {"hop": 2, "from form": 8, "to form": 7, "moves": ["Si goes 1.5 Å, from Si's site to off the sites"], "saddle, eV": {"r²SCAN": 0.57, "PBEsol": 0.61, "RPBE": 0.53}}, {"hop": 3, "from form": 9, "to form": 8, "moves": ["Si goes 2.35 Å"], "saddle, eV": {"r²SCAN": 0.67, "PBEsol": 0.77, "RPBE": 0.6}}, {"hop": 4, "from form": 10, "to form": 12, "moves": ["Ta goes 0.9 Å"], "saddle, eV": {"r²SCAN": 0.77, "PBEsol": 0.68, "RPBE": 0.66}}, {"hop": 5, "from form": 8, "to form": 13, "moves": ["Ta goes 1.6 Å, from Si's site to off the sites", "Si goes 1.22 Å"], "saddle, eV": {"r²SCAN": 0.82, "PBEsol": 1.01, "RPBE": 0.83}}, {"hop": 6, "from form": 11, "to form": 13, "saddle, eV": {"r²SCAN": 0.88, "PBEsol": 1.02, "RPBE": 0.86}}, {"hop": 7, "from form": 6, "to form": 15, "moves": ["Si goes 2.0 Å, from Si's site to off the sites"], "saddle, eV": {"r²SCAN": 0.98, "PBEsol": 0.98, "RPBE": 0.9}}, {"hop": 8, "from form": 6, "to form": 11, "moves": ["Ta goes 1.74 Å"], "saddle, eV": {"r²SCAN": 1.0, "PBEsol": 0.92, "RPBE": 0.86}}, {"hop": 9, "from form": 12, "to form": 16, "moves": ["Ta goes 1.18 Å"], "saddle, eV": {"r²SCAN": 1.09, "PBEsol": 1.0, "RPBE": 0.94}}, {"hop": 10, "from form": 4, "to form": 10, "moves": ["Si goes 1.94 Å, from off the sites to Si's site", "Si goes 1.23 Å, from off the sites to Si's site"], "saddle, eV": {"r²SCAN": 1.22, "PBEsol": 1.21, "RPBE": 1.11}}, {"hop": 11, "from form": 14, "to form": 15, "moves": ["Ta goes 1.54 Å, from Si's site to off the sites"], "saddle, eV": {"r²SCAN": 1.28, "PBEsol": 1.2, "RPBE": 1.12}}, {"hop": 12, "from form": 18, "to form": 4, "moves": ["Si goes 1.86 Å, from Si's site to off the sites", "Si goes 1.41 Å", "Ta goes 1.16 Å, from Si's site to off the sites"], "saddle, eV": {"r²SCAN": 1.33, "PBEsol": 1.19, "RPBE": 1.17}}, {"hop": 13, "from form": 8, "to form": 16, "moves": ["Si goes 2.6 Å, from off the sites to Si's site", "Ta goes 2.37 Å, from Si's site to off the sites"], "saddle, eV": {"r²SCAN": 1.4, "PBEsol": 1.53, "RPBE": 1.37}, "r²SCAN Vineyard prefactor from form 1, THz": 0.24}, {"hop": 14, "from form": 3, "to form": 6, "moves": ["Si goes 2.67 Å, from off the sites to Si's site", "Ta goes 2.08 Å, from Si's site to off the sites"], "saddle, eV": {"r²SCAN": 1.49, "PBEsol": 1.54}, "r²SCAN Vineyard prefactor from form 1, THz": 0.43}, {"hop": 15, "from form": 19, "to form": 18, "moves": ["Si goes 1.95 Å"], "saddle, eV": {"r²SCAN": 1.51, "PBEsol": 1.52, "RPBE": 1.35}, "r²SCAN Vineyard prefactor from form 1, THz": 29.0}, {"hop": 16, "from form": 8, "to form": 17, "moves": ["Ta goes 2.43 Å, from Si's site to off the sites", "Si goes 2.26 Å"], "saddle, eV": {"r²SCAN": 1.6, "PBEsol": 1.8, "RPBE": 1.47}, "r²SCAN Vineyard prefactor from form 1, THz": 6.8}, {"hop": 17, "from form": 19, "to form": 17, "moves": ["Si goes 2.64 Å, from Si's site to Si's site", "Ta goes 2.15 Å, from Si's site to off the sites"], "saddle, eV": {"r²SCAN": 1.68, "PBEsol": 1.78, "RPBE": 1.52}, "r²SCAN Vineyard prefactor from form 1, THz": 5.0}, {"hop": 18, "from form": 14, "to form": 19, "moves": ["Si goes 2.43 Å"], "saddle, eV": {"r²SCAN": 1.71, "PBEsol": 1.64, "RPBE": 1.51}, "r²SCAN Vineyard prefactor from form 1, THz": 36.0}], "directions": {"along [010]": {"the hops in one period of r²SCAN's route, each in some orientation and sense": [14, 8, 6, 5, 2, 1], "limiting hop": {"r²SCAN": 14, "PBEsol": 14, "RPBE": 14}, "migration barrier, eV": {"r²SCAN": 1.49, "PBEsol": 1.54}, "each method's limiting saddle over the plain Ta adatom on (10-11), eV": {"PBEsol": 1.33, "RPBE": 1.24}, "activation energy, with its formation, eV": {"r²SCAN": 2.97, "PBEsol": 2.95, "RPBE": 2.84, "spread": "0.13 eV, or 4% of their mean size"}, "rates": {"r²SCAN unstable mode, i THz": 2.5, "r²SCAN Vineyard prefactor from form 1, in the fixed cell, THz": 0.43, "prefactor in a method with another limiting hop or lowest form, from r²SCAN's vibrations of those, as used, THz": {"RPBE": 0.99}, "log10 of the passages over one such saddle each way, per second, over the number of defects in the lowest form": {"100 °C": {"r²SCAN": -8.5, "PBEsol": -9.2, "RPBE": -7.1, "spread": 2.1}, "300 °C": {"r²SCAN": -1.4, "PBEsol": -1.9, "RPBE": -0.4, "spread": 1.5}, "400 °C": {"r²SCAN": 0.5, "PBEsol": 0.1, "RPBE": 1.4, "spread": 1.3}}}, "log10 of the defect's own diffusion coefficient at 300 °C, in cm²/s": {"r²SCAN": -16.4, "PBEsol": -16.9, "RPBE": -15.6}, "log10 of δD, in cm³/s": {"100 °C": {"r²SCAN": -51.2, "PBEsol": -50.9, "RPBE": -49.2, "spread": 2.0}, "300 °C": {"r²SCAN": -37.1, "PBEsol": -37.0, "RPBE": -35.7, "spread": 1.4}, "400 °C": {"r²SCAN": -33.2, "PBEsol": -33.1, "RPBE": -32.0, "spread": 1.2}}, "limiting saddle, in r²SCAN": {"moving atoms": [{"element": "Si", "off the straight line": 0.32, "neighbours": {"Si": "1 at 2.37, 1 at 2.41, 1 at 2.52", "Ta": "1 at 2.49, 1 at 2.58"}, "Bader charge": -0.29}, {"element": "Ta", "off the straight line": 0.04, "neighbours": {"Si": "1 at 2.46, 1 at 2.49, 1 at 2.54, 1 at 2.59", "Ta": "1 at 2.82"}, "Bader charge": 0.8}], "structure": {"elements, in order": "Si35Ta20Si50Ta16", "positions": [[15.5831, -0.2159, 6.5289], [16.7181, -3.1134, 7.0254], [17.8531, -0.9152, 7.6373], [3.5233, 1.6326, 7.6951], [14.3298, -3.922, 8.3071], [13.1948, -6.8195, 8.8035], [17.9714, -2.4232, 10.0275], [20.3598, -0.2159, 6.5289], [9.5532, 4.6394, 7.0254], [10.6882, 6.8376, 7.6373], [8.2999, 1.6326, 7.6951], [7.1649, 3.8308, 8.3071], [6.0299, 0.9333, 8.8035], [10.8065, 5.3296, 10.0275], [1.2533, -0.2159, 6.5289], [14.3298, 4.6394, 7.0254], [3.5233, -0.9152, 7.6373], [13.0765, 1.6326, 7.6951], [11.9415, 3.8308, 8.3071], [10.8065, 0.9333, 8.8035], [15.5831, 5.3296, 10.0275], [6.0299, -0.2159, 6.5289], [7.1649, -3.1134, 7.0254], [8.2999, -0.9152, 7.6373], [17.8531, 1.6326, 7.6951], [16.7181, 3.8308, 8.3071], [15.5831, 0.9333, 8.8035], [8.4182, -2.4232, 10.0275], [10.8065, -0.2159, 6.5289], [11.9415, -3.1134, 7.0254], [13.0765, -0.9152, 7.6373], [10.6882, -6.1202, 7.6951], [9.5532, -3.922, 8.3071], [20.3598, 0.9333, 8.8035], [13.1948, -2.4232, 10.0275], [13.1357, -5.3662, 6.5], [15.524, -1.6692, 8.8324], [16.7181, -4.6213, 9.4155], [3.5825, 0.1793, 9.9986], [5.9708, 2.3866, 6.5], [20.3007, -1.6692, 8.8324], [9.5532, 3.1315, 9.4155], [8.3591, 0.1793, 9.9986], [10.7474, 2.3866, 6.5], [13.1357, 6.0836, 8.8324], [14.3298, 3.1315, 9.4155], [13.1357, 0.1793, 9.9986], [15.524, 2.3866, 6.5], [5.9708, -1.6692, 8.8324], [7.1649, -4.6213, 9.4155], [17.9123, 0.1793, 9.9986], [8.3591, -5.3662, 6.5], [10.7474, -1.6692, 8.8324], [11.9415, -4.6213, 9.4155], [22.689, 0.1793, 9.9986], [14.3051, -5.3041, 10.5392], [15.5022, -3.0987, 11.1507], [15.4694, -0.5515, 11.185], [4.8174, 1.5733, 11.7835], [17.9564, -1.2741, 12.3862], [15.7063, -4.6354, 13.3351], [4.8873, 0.207, 13.9862], [18.0167, -2.6089, 14.6433], [17.8705, 1.7623, 15.4354], [7.1727, 2.4409, 10.4852], [8.3331, 4.6384, 11.1382], [20.2285, -0.5962, 11.1958], [9.5459, 1.6263, 11.8275], [10.7947, 6.485, 12.4163], [8.4458, 3.2042, 13.4402], [9.5589, 0.226, 14.0281], [5.9973, 2.5848, 14.746], [10.7849, 5.1628, 14.6628], [10.4353, -6.0622, 15.3134], [11.9416, 2.4427, 10.4934], [13.0948, 4.6394, 11.1431], [1.1416, -0.5838, 11.2289], [14.2968, 1.6453, 11.818], [3.6131, -1.2747, 12.4194], [13.2025, 3.208, 13.4543], [14.3381, 0.2715, 14.0475], [10.7152, 2.6347, 14.7569], [15.563, 5.1505, 14.6706], [3.7218, 1.762, 15.4119], [16.714, 2.4361, 10.497], [5.9112, -3.1335, 11.1321], [5.9321, -0.6155, 11.2133], [19.0647, 1.6118, 11.8376], [8.3992, -1.2893, 12.4168], [17.9454, 3.1751, 13.4414], [19.0738, 0.2126, 14.0263], [15.4729, 2.6438, 14.7361], [8.3795, -2.6448, 14.6671], [8.3568, 1.7941, 15.4121], [9.5514, -5.3141, 10.4852], [10.6956, -3.1166, 11.1546], [10.685, -0.5918, 11.2293], [11.9407, -6.1341, 11.8541], [13.1932, -1.2361, 12.295], [10.6836, -4.5855, 13.3616], [11.9606, -7.4433, 14.053], [8.189, -5.1355, 14.7266], [13.1208, -1.9743, 14.6397], [13.1251, 1.8366, 15.4463], [14.7191, -3.6629, 15.2549], [13.2094, -3.8745, 12.5351], [2.3836, 0.9727, 12.9783], [15.5926, -2.0031, 13.4857], [6.0258, 3.845, 12.3102], [7.1804, 0.984, 12.8946], [20.3287, -2.0106, 13.4639], [10.8013, 3.8492, 12.3087], [11.9124, 0.9943, 12.9355], [13.1553, 5.7521, 13.4802], [15.5497, 3.8566, 12.2988], [16.6784, 0.9753, 12.9134], [6.004, -2.0425, 13.4584], [8.3609, -3.9118, 12.2903], [21.4357, 0.9396, 12.889], [10.7663, -2.0305, 13.5046], [12.3367, -4.3878, 15.1684]]}}}, "across [010]": {"the hops in one period of r²SCAN's route, each in some orientation and sense": [17, 16, 13, 9, 4, 10, 12, 15], "limiting hop": {"r²SCAN": 17, "PBEsol": 18, "RPBE": 18}, "migration barrier, eV": {"r²SCAN": 1.68, "PBEsol": 1.64, "RPBE": 1.51, "spread": "0.16 eV, or 10% of their mean size"}, "form 1 isn't on this route, whose barrier from its own lowest form is, in eV": {"r²SCAN": 1.6, "PBEsol": 1.59, "RPBE": 1.36}, "each method's limiting saddle over the plain Ta adatom on (10-11), eV": {"r²SCAN": 1.6, "RPBE": 1.34}, "activation energy, with its formation, eV": {"r²SCAN": 3.16, "PBEsol": 3.05, "RPBE": 2.94, "spread": "0.22 eV, or 7% of their mean size"}, "rates": {"r²SCAN unstable mode, i THz": 1.5, "r²SCAN Vineyard prefactor from form 1, in the fixed cell, THz": 5.0, "prefactor in a method with another limiting hop or lowest form, from r²SCAN's vibrations of those, as used, THz": {"PBEsol": 36.0, "RPBE": 83.0}, "log10 of the passages over one such saddle each way, per second, over the number of defects in the lowest form": {"100 °C": {"r²SCAN": -9.9, "PBEsol": -8.6, "RPBE": -6.5, "spread": 3.4}, "300 °C": {"r²SCAN": -2.0, "PBEsol": -0.8, "RPBE": 0.6, "spread": 2.6}, "400 °C": {"r²SCAN": 0.2, "PBEsol": 1.3, "RPBE": 2.6, "spread": 2.4}}}, "log10 of the defect's own diffusion coefficient at 300 °C, in cm²/s": {"r²SCAN": -16.1, "PBEsol": -16.8, "RPBE": -15.4}, "log10 of δD, in cm³/s": {"100 °C": {"r²SCAN": -51.8, "PBEsol": -50.8, "RPBE": -48.8, "spread": 3.0}, "300 °C": {"r²SCAN": -36.9, "PBEsol": -36.9, "RPBE": -35.5, "spread": 1.4}, "400 °C": {"r²SCAN": -32.9, "PBEsol": -33.0, "RPBE": -31.9, "spread": 1.1}}, "doubts": ["Some of these results are doubtful; see the notes after them."], "limiting saddle, in r²SCAN": {"moving atoms": [{"element": "Si", "off the straight line": 0.25, "neighbours": {"Si": "1 at 2.44, 1 at 2.62, 1 at 2.68, 1 at 2.71, 1 at 3.02", "Ta": "1 at 2.50, 1 at 2.57, 1 at 2.80"}, "Bader charge": -0.29}, {"element": "Ta", "off the straight line": 0.22, "neighbours": {"Si": "1 at 2.50, 1 at 2.64, 1 at 2.93, 1 at 3.01", "Ta": "1 at 2.61, 1 at 2.71"}, "Bader charge": 0.67}], "structure": {"elements, in order": "Si35Ta20Si50Ta16", "positions": [[15.5831, -0.2159, 6.5289], [16.7181, -3.1134, 7.0254], [17.8531, -0.9152, 7.6373], [3.5233, 1.6326, 7.6951], [14.3298, -3.922, 8.3071], [13.1948, -6.8195, 8.8035], [17.9714, -2.4232, 10.0275], [20.3598, -0.2159, 6.5289], [9.5532, 4.6394, 7.0254], [10.6882, 6.8376, 7.6373], [8.2999, 1.6326, 7.6951], [7.1649, 3.8308, 8.3071], [6.0299, 0.9333, 8.8035], [10.8065, 5.3296, 10.0275], [1.2533, -0.2159, 6.5289], [14.3298, 4.6394, 7.0254], [3.5233, -0.9152, 7.6373], [13.0765, 1.6326, 7.6951], [11.9415, 3.8308, 8.3071], [10.8065, 0.9333, 8.8035], [15.5831, 5.3296, 10.0275], [6.0299, -0.2159, 6.5289], [7.1649, -3.1134, 7.0254], [8.2999, -0.9152, 7.6373], [17.8531, 1.6326, 7.6951], [16.7181, 3.8308, 8.3071], [15.5831, 0.9333, 8.8035], [8.4182, -2.4232, 10.0275], [10.8065, -0.2159, 6.5289], [11.9415, -3.1134, 7.0254], [13.0765, -0.9152, 7.6373], [10.6882, -6.1202, 7.6951], [9.5532, -3.922, 8.3071], [20.3598, 0.9333, 8.8035], [13.1948, -2.4232, 10.0275], [13.1357, -5.3662, 6.5], [15.524, -1.6692, 8.8324], [16.7181, -4.6213, 9.4155], [3.5825, 0.1793, 9.9986], [5.9708, 2.3866, 6.5], [20.3007, -1.6692, 8.8324], [9.5532, 3.1315, 9.4155], [8.3591, 0.1793, 9.9986], [10.7474, 2.3866, 6.5], [13.1357, 6.0836, 8.8324], [14.3298, 3.1315, 9.4155], [13.1357, 0.1793, 9.9986], [15.524, 2.3866, 6.5], [5.9708, -1.6692, 8.8324], [7.1649, -4.6213, 9.4155], [17.9123, 0.1793, 9.9986], [8.3591, -5.3662, 6.5], [10.7474, -1.6692, 8.8324], [11.9415, -4.6213, 9.4155], [22.689, 0.1793, 9.9986], [14.3294, -5.3087, 10.5088], [15.4694, -3.1128, 11.0781], [15.4677, -0.5297, 11.1522], [4.7894, 1.6271, 11.8307], [17.9339, -1.2919, 12.5158], [15.6039, -4.5142, 13.4301], [4.8357, 0.2674, 14.081], [13.0461, -5.1506, 14.7663], [17.8809, 1.8069, 15.4264], [7.1533, 2.4382, 10.5045], [8.3486, 4.6399, 11.1488], [20.2234, -0.6007, 11.2258], [9.5569, 1.6116, 11.8315], [10.7725, 6.4729, 12.4099], [8.4445, 3.1623, 13.4743], [9.5993, 0.1706, 14.0298], [6.2326, 2.375, 14.7619], [10.7758, 5.151, 14.67], [10.7172, -5.9776, 15.44], [11.9457, 2.4445, 10.5007], [13.097, 4.6343, 11.1508], [1.1519, -0.5773, 11.2313], [14.2965, 1.6462, 11.814], [3.6121, -1.2647, 12.4281], [13.2175, 3.2169, 13.4777], [14.3328, 0.2809, 14.1338], [10.7179, 2.6455, 14.7513], [15.5591, 5.177, 14.657], [3.6557, 1.9395, 15.4898], [16.722, 2.4416, 10.493], [5.9343, -3.1305, 11.1465], [5.8952, -0.6097, 11.2112], [19.085, 1.5966, 11.8512], [8.4027, -1.3066, 12.3926], [17.9798, 3.1875, 13.4449], [19.0849, 0.1566, 14.1365], [15.4999, 2.6002, 14.7476], [8.3919, -2.6028, 14.6497], [8.4755, 1.6942, 15.4516], [9.553, -5.3234, 10.502], [10.6902, -3.1259, 11.1317], [10.6936, -0.5873, 11.2189], [11.9321, -6.1331, 11.8473], [13.113, -1.2446, 12.3548], [10.8016, -4.5854, 13.4459], [11.9344, -7.5471, 14.0548], [8.3139, -5.129, 14.7519], [13.0261, -2.7055, 14.7787], [13.1342, 1.8522, 15.4936], [14.9044, -1.6031, 15.8245], [13.1903, -3.8778, 12.3393], [2.3862, 1.0283, 12.9692], [15.4094, -1.9751, 13.3706], [6.055, 3.854, 12.395], [7.1772, 0.9319, 12.862], [20.315, -2.0364, 13.4778], [10.7926, 3.851, 12.3102], [11.9172, 1.0102, 12.9417], [13.1543, 5.7441, 13.4836], [15.573, 3.8347, 12.3199], [16.6864, 0.9867, 12.8867], [5.9972, -2.014, 13.4718], [8.3929, -3.9214, 12.3038], [21.4676, 0.965, 12.9224], [10.7677, -2.0511, 13.4651], [17.2624, -3.0495, 14.8663]]}}, "notes_on_the_results": {"doubts": ["Hop 13's Vineyard prefactor from form 5 is 0.084 THz, about a hundredfold or more from our hops' median. We haven't tested whether the harmonic approximation holds there, so the rates or diffusion that rest on it, in PBEsol and RPBE, may be far off."]}}}, "in a cell of 72 sites, which isn't used": {"effective formation energy, eV": {"r²SCAN": 1.5, "PBEsol": 1.46, "RPBE": 1.42}, "migration barrier, eV": {"along [010]": {"r²SCAN": 1.52, "PBEsol": 1.54, "RPBE": 1.46}, "across [010]": {"r²SCAN": 1.7, "PBEsol": 1.67, "RPBE": 1.55}}}, "for reference, copper's adatom on (111), calculated alike": {"migration barrier, eV": {"r²SCAN": 0.05, "PBEsol": 0.05, "RPBE": 0.05}, "activation energy, with its formation, eV": {"r²SCAN": 0.94, "PBEsol": 0.99, "RPBE": 0.75}}, "doubts": ["Some of these results are doubtful; see the notes after them."], "notes_on_the_results": {"doubts": ["The potential's search left paths untried or unsettled that might be lower."]}, "run_times": ["r²SCAN relaxation of the crystal, and its stresses in each functional, in the DFT code (9 atoms): 90 s on 16 vCPUs (AMD EPYC).", "r²SCAN relaxation of the clean face in the DFT code (24 atoms): 15 s on 16 vCPUs (AMD EPYC).", "r²SCAN relaxation, 33 runs (72 to 121 atoms): 9 to 20 s each on one H100.", "r²SCAN single point, with a search for lower electronic states, in the DFT code, 44 runs (72 to 121 atoms): 17 to 35 s each on one H100.", "PBEsol single point, with a search for lower electronic states, in the DFT code, 41 runs (72 to 121 atoms): 13 to 28 s each on one H100.", "RPBE single point, with a search for lower electronic states, in the DFT code, 43 runs (72 to 121 atoms): 13 to 28 s each on one H100.", "r²SCAN vibrations in the DFT code, 2 runs (72 to 120 atoms): 69 to 129 s each on one H100.", "search for forms and paths on a learned potential, 2 runs (73 to 121 atoms): 4,333 to 7,457 s each on 16 vCPUs (AMD EPYC).", "r²SCAN single points on proposed structures in the DFT code, 10 runs (73 atoms): 118 to 371 s each on 16 vCPUs (Intel Xeon).", "r²SCAN relaxation, 12 runs (73 atoms): 43 to 250 s each on 16 vCPUs (AMD EPYC, Intel Xeon).", "r²SCAN climbing-image elastic band in the DFT code, 16 runs (73 atoms): 273 to 1,210 s each on 16 vCPUs (AMD EPYC, Intel Xeon, Intel Xeon 6975P-C).", "r²SCAN climbing-image elastic band in the DFT code, 37 runs (73 to 121 atoms): 20 to 105 s each on one H100.", "r²SCAN single point, with a search for lower electronic states, in the DFT code, 30 runs (73 to 121 atoms): 212 to 795 s each on 16 vCPUs (AMD EPYC, AMD EPYC 9755, Intel Xeon, Intel Xeon 6975P-C, Intel Xeon Platinum 8124M, Intel Xeon Platinum 8488C).", "PBEsol single point, with a search for lower electronic states, in the DFT code, 33 runs (73 to 121 atoms): 102 to 633 s each on 16 vCPUs (AMD EPYC, AMD EPYC 9755, Intel Xeon, Intel Xeon 6975P-C, Intel Xeon Platinum 8259CL, Intel Xeon Platinum 8375C, Intel Xeon Platinum 8488C).", "RPBE single point, with a search for lower electronic states, in the DFT code, 31 runs (73 to 121 atoms): 105 to 690 s each on 16 vCPUs (AMD EPYC, Intel Xeon, Intel Xeon 6975P-C, Intel Xeon Platinum 8259CL, Intel Xeon Platinum 8488C).", "r²SCAN vibrations, for some of the atoms, in the DFT code, 32 runs (73 to 121 atoms): 70 to 147 s each on one H100.", "r²SCAN single points on proposed structures in the DFT code, 11 runs (121 atoms): 13 to 33 s each on one H100."]}